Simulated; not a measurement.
{"series": "Core levels after adsorption of BuSH on metals with adsorbed O", "what_changes": "the metal, with its usual cover of O", "about": "These values are gathered from the members' own records, and the series may have further members that aren't given here. A pair of members is compared in the methods that have both. The methods disagree on it if two put it in opposite orders, each by more than any stated margin, and it's otherwise too close to tell if one is within that margin. Signs are counted likewise. A percentage is null where the mean size is within the margin. Agreement between methods doesn't show that they're right.", "quantities": [{"quantity": "S 2p3/2 binding energy from the Fermi level, in eV", "methods_and_checks": ["Plane-wave PAW DFT in VASP 6.6.1, as the difference of total energies with and without a core hole, corrected on a surface for the hole's periodic images. Each functional takes the same structure, which r²SCAN+rVV10 in our DFT code relaxed, mostly from a learned potential's proposal. Each element's binding energies are tied to one measured line, so the functionals' agreement on their size shows little, and it's their changes between members that test them. The runs have a frozen core, and on our test molecules r²SCAN's 2p shifts of Al, Si, P and S were on average 6 to 7% larger than all-electron PySCF's, by up to 0.6 eV, and some metals' were off by as large a share or more. A small shift whose initial- and final-state parts nearly cancel can be off by a larger one. A member with unlike atoms of an element gives the sort that its note names. Unless the quantity names an element, that atom can be of another element from one member to the next, as the one that binds comes first. Outside metals each face has its own zero, its vacuum level, so a change of binding energy between faces includes that of their potentials, and spectra wouldn't show it as it stands. Members can differ in their site and coverage, and their own records have the known errors."], "members": [{"member": "Mo(110), with half a layer of O in threefold hollows (2×1)", "note": "2p3/2 of S in BuSH, bonded to H and C, and to Mo of the surface; its sort is unchecked against measurements", "r²SCAN": 163.69, "RPBE": 163.68, "PBEsol": 163.64}, {"member": "Ru(0001), with a quarter layer of O in hcp hollows (2×2)", "note": "2p3/2 of S in BuSH, bonded to H and C, and to Ru of the surface; its sort is unchecked against measurements", "r²SCAN": 163.32, "RPBE": 163.34, "PBEsol": 163.31}, {"member": "Ir(111), with a quarter layer of O in fcc hollows (2×2)", "note": "2p3/2 of S in BuSH, bonded to H and C, and to Ir of the surface; its sort is unchecked against measurements", "r²SCAN": 163.34, "RPBE": 163.39, "PBEsol": 163.36}], "agreement": {"margin": 0.1, "all methods": {"on_each_member's_sign": {"agree": 3, "disagree": 0}, "on_each_pair's_order": {"agree": 2, "disagree": 0, "too_close_to_tell": 1}}, "RPBE against r²SCAN": {"on_each_member's_sign": {"agree": 3, "disagree": 0}, "on_each_pair's_order": {"agree": 2, "disagree": 0, "too_close_to_tell": 1}, "mean_difference": 0.02, "mean_absolute_difference_as_percent_of_the_mean_size": 0.0, "mean_absolute_difference_in_changes_between_members_as_percent_of_their_mean_size": 16.2}, "PBEsol against r²SCAN": {"on_each_member's_sign": {"agree": 3, "disagree": 0}, "on_each_pair's_order": {"agree": 2, "disagree": 0, "too_close_to_tell": 1}, "mean_difference": -0.0133, "mean_absolute_difference_as_percent_of_the_mean_size": 0.0, "mean_absolute_difference_in_changes_between_members_as_percent_of_their_mean_size": 18.9}}}, {"quantity": "shift from free BuSH's S bonded to H and C, in eV", "methods_and_checks": ["Plane-wave PAW DFT in VASP 6.6.1, as the difference of total energies with and without a core hole, corrected on a surface for the hole's periodic images. Each functional takes the same structure, which r²SCAN+rVV10 in our DFT code relaxed, mostly from a learned potential's proposal. Each element's binding energies are tied to one measured line, so the functionals' agreement on their size shows little, and it's their changes between members that test them. The runs have a frozen core, and on our test molecules r²SCAN's 2p shifts of Al, Si, P and S were on average 6 to 7% larger than all-electron PySCF's, by up to 0.6 eV, and some metals' were off by as large a share or more. A small shift whose initial- and final-state parts nearly cancel can be off by a larger one. A member with unlike atoms of an element gives the sort that its note names. Unless the quantity names an element, that atom can be of another element from one member to the next, as the one that binds comes first. Outside metals each face has its own zero, its vacuum level, so a change of binding energy between faces includes that of their potentials, and spectra wouldn't show it as it stands. Members can differ in their site and coverage, and their own records have the known errors."], "members": [{"member": "Mo(110), with half a layer of O in threefold hollows (2×1)", "note": "2p3/2 of S in BuSH, bonded to H and C, and to Mo of the surface; counted from free BuSH's S bonded to H and C; its sort is unchecked against measurements", "r²SCAN": -0.26, "RPBE": -0.44, "PBEsol": -0.29}, {"member": "Ru(0001), with a quarter layer of O in hcp hollows (2×2)", "note": "2p3/2 of S in BuSH, bonded to H and C, and to Ru of the surface; counted from free BuSH's S bonded to H and C; its sort is unchecked against measurements", "r²SCAN": -0.51, "RPBE": -0.66, "PBEsol": -0.47}, {"member": "Ir(111), with a quarter layer of O in fcc hollows (2×2)", "note": "2p3/2 of S in BuSH, bonded to H and C, and to Ir of the surface; counted from free BuSH's S bonded to H and C; its sort is unchecked against measurements", "r²SCAN": 0.01, "RPBE": -0.16, "PBEsol": 0.01}], "agreement": {"margin": 0.1, "all methods": {"on_each_member's_sign": {"agree": 2, "disagree": 0, "too_close_to_tell": 1}, "on_each_pair's_order": {"agree": 3, "disagree": 0}}, "RPBE against r²SCAN": {"on_each_member's_sign": {"agree": 2, "disagree": 0, "too_close_to_tell": 1}, "on_each_pair's_order": {"agree": 3, "disagree": 0}, "mean_difference": -0.167, "mean_absolute_difference_as_percent_of_the_mean_size": 64.1, "mean_absolute_difference_in_changes_between_members_as_percent_of_their_mean_size": 5.8}, "PBEsol against r²SCAN": {"on_each_member's_sign": {"agree": 2, "disagree": 0, "too_close_to_tell": 1}, "on_each_pair's_order": {"agree": 3, "disagree": 0}, "mean_difference": 0.00333, "mean_absolute_difference_as_percent_of_the_mean_size": 9.0, "mean_absolute_difference_in_changes_between_members_as_percent_of_their_mean_size": 13.5}}}, {"quantity": "C 1s binding energy from the Fermi level, in eV", "methods_and_checks": ["Plane-wave PAW DFT in VASP 6.6.1, as the difference of total energies with and without a core hole, corrected on a surface for the hole's periodic images. Each functional takes the same structure, which r²SCAN+rVV10 in our DFT code relaxed, mostly from a learned potential's proposal. Each element's binding energies are tied to one measured line, so the functionals' agreement on their size shows little, and it's their changes between members that test them. The runs have a frozen core, and on our test molecules r²SCAN's 2p shifts of Al, Si, P and S were on average 6 to 7% larger than all-electron PySCF's, by up to 0.6 eV, and some metals' were off by as large a share or more. A small shift whose initial- and final-state parts nearly cancel can be off by a larger one. A member with unlike atoms of an element gives the sort that its note names. Unless the quantity names an element, that atom can be of another element from one member to the next, as the one that binds comes first. Outside metals each face has its own zero, its vacuum level, so a change of binding energy between faces includes that of their potentials, and spectra wouldn't show it as it stands. Members can differ in their site and coverage, and their own records have the known errors."], "members": [{"member": "Mo(110), with half a layer of O in threefold hollows (2×1)", "note": "1s of C in BuSH, bonded to 2 H, C and S; its sort is unchecked against measurements", "r²SCAN": 285.28, "RPBE": 285.26, "PBEsol": 285.25}, {"member": "Ru(0001), with a quarter layer of O in hcp hollows (2×2)", "note": "1s of C in BuSH, bonded to 2 H, C and S; its sort is unchecked against measurements", "r²SCAN": 284.89, "RPBE": 284.89, "PBEsol": 284.87}, {"member": "Ir(111), with a quarter layer of O in fcc hollows (2×2)", "note": "1s of C in BuSH, bonded to 2 H, C and S; its sort is unchecked against measurements", "r²SCAN": 284.67, "RPBE": 284.72, "PBEsol": 284.7}], "agreement": {"margin": 0.1, "all methods": {"on_each_member's_sign": {"agree": 3, "disagree": 0}, "on_each_pair's_order": {"agree": 3, "disagree": 0}}, "RPBE against r²SCAN": {"on_each_member's_sign": {"agree": 3, "disagree": 0}, "on_each_pair's_order": {"agree": 3, "disagree": 0}, "mean_difference": 0.01, "mean_absolute_difference_as_percent_of_the_mean_size": 0.0, "mean_absolute_difference_in_changes_between_members_as_percent_of_their_mean_size": 11.5}, "PBEsol against r²SCAN": {"on_each_member's_sign": {"agree": 3, "disagree": 0}, "on_each_pair's_order": {"agree": 3, "disagree": 0}, "mean_difference": -0.00667, "mean_absolute_difference_as_percent_of_the_mean_size": 0.0, "mean_absolute_difference_in_changes_between_members_as_percent_of_their_mean_size": 9.8}}}, {"quantity": "shift from free BuSH's C bonded to 2 H, C and S, in eV", "methods_and_checks": ["Plane-wave PAW DFT in VASP 6.6.1, as the difference of total energies with and without a core hole, corrected on a surface for the hole's periodic images. Each functional takes the same structure, which r²SCAN+rVV10 in our DFT code relaxed, mostly from a learned potential's proposal. Each element's binding energies are tied to one measured line, so the functionals' agreement on their size shows little, and it's their changes between members that test them. The runs have a frozen core, and on our test molecules r²SCAN's 2p shifts of Al, Si, P and S were on average 6 to 7% larger than all-electron PySCF's, by up to 0.6 eV, and some metals' were off by as large a share or more. A small shift whose initial- and final-state parts nearly cancel can be off by a larger one. A member with unlike atoms of an element gives the sort that its note names. Unless the quantity names an element, that atom can be of another element from one member to the next, as the one that binds comes first. Outside metals each face has its own zero, its vacuum level, so a change of binding energy between faces includes that of their potentials, and spectra wouldn't show it as it stands. Members can differ in their site and coverage, and their own records have the known errors."], "members": [{"member": "Mo(110), with half a layer of O in threefold hollows (2×1)", "note": "1s of C in BuSH, bonded to 2 H, C and S; counted from free BuSH's C bonded to 2 H, C and S; its sort is unchecked against measurements", "r²SCAN": -0.91, "RPBE": -1.05, "PBEsol": -0.92}, {"member": "Ru(0001), with a quarter layer of O in hcp hollows (2×2)", "note": "1s of C in BuSH, bonded to 2 H, C and S; counted from free BuSH's C bonded to 2 H, C and S; its sort is unchecked against measurements", "r²SCAN": -1.18, "RPBE": -1.3, "PBEsol": -1.15}, {"member": "Ir(111), with a quarter layer of O in fcc hollows (2×2)", "note": "1s of C in BuSH, bonded to 2 H, C and S; counted from free BuSH's C bonded to 2 H, C and S; its sort is unchecked against measurements", "r²SCAN": -0.9, "RPBE": -1.02, "PBEsol": -0.89}], "agreement": {"margin": 0.1, "all methods": {"on_each_member's_sign": {"agree": 3, "disagree": 0}, "on_each_pair's_order": {"agree": 2, "disagree": 0, "too_close_to_tell": 1}}, "RPBE against r²SCAN": {"on_each_member's_sign": {"agree": 3, "disagree": 0}, "on_each_pair's_order": {"agree": 2, "disagree": 0, "too_close_to_tell": 1}, "mean_difference": -0.127, "mean_absolute_difference_as_percent_of_the_mean_size": 12.7, "mean_absolute_difference_in_changes_between_members_as_percent_of_their_mean_size": 7.1}, "PBEsol against r²SCAN": {"on_each_member's_sign": {"agree": 3, "disagree": 0}, "on_each_pair's_order": {"agree": 2, "disagree": 0, "too_close_to_tell": 1}, "mean_difference": 0.01, "mean_absolute_difference_as_percent_of_the_mean_size": 1.7, "mean_absolute_difference_in_changes_between_members_as_percent_of_their_mean_size": 14.3}}}, {"quantity": "shift from free BuSH's C bonded to 2 H and 2 C, in eV", "methods_and_checks": ["Plane-wave PAW DFT in VASP 6.6.1, as the difference of total energies with and without a core hole, corrected on a surface for the hole's periodic images. Each functional takes the same structure, which r²SCAN+rVV10 in our DFT code relaxed, mostly from a learned potential's proposal. Each element's binding energies are tied to one measured line, so the functionals' agreement on their size shows little, and it's their changes between members that test them. The runs have a frozen core, and on our test molecules r²SCAN's 2p shifts of Al, Si, P and S were on average 6 to 7% larger than all-electron PySCF's, by up to 0.6 eV, and some metals' were off by as large a share or more. A small shift whose initial- and final-state parts nearly cancel can be off by a larger one. A member with unlike atoms of an element gives the sort that its note names. Unless the quantity names an element, that atom can be of another element from one member to the next, as the one that binds comes first. Outside metals each face has its own zero, its vacuum level, so a change of binding energy between faces includes that of their potentials, and spectra wouldn't show it as it stands. Members can differ in their site and coverage, and their own records have the known errors."], "members": [{"member": "Mo(110), with half a layer of O in threefold hollows (2×1)", "note": "1s of C in BuSH, bonded to 2 H and 2 C; the mean of 1 at -0.62 and 1 at -0.81 in r²SCAN; counted from free BuSH's C bonded to 2 H and 2 C (the one at 290.70 eV in r²SCAN, 1.52 and 1.53 Å from its heavy neighbours) and free BuSH's C bonded to 2 H and 2 C (the one at 290.65 eV in r²SCAN, 1.52 and 1.53 Å from its heavy neighbours); its own record has a doubt; its sort is unchecked against measurements. With a hole in every cell the work function is under 2 eV, so the species probably draws too many electrons.", "r²SCAN": -0.72, "RPBE": -0.83, "PBEsol": -0.76}, {"member": "Ru(0001), with a quarter layer of O in hcp hollows (2×2)", "note": "1s of C in BuSH, bonded to 2 H and 2 C; counted from free BuSH's C bonded to 2 H and 2 C (the mean of 2 such atoms, at 290.67 eV in r²SCAN); its own record has a doubt; its sort is unchecked against measurements. With a hole in every cell the work function is under 2 eV, so the species probably draws too many electrons.", "r²SCAN": -0.69, "RPBE": -0.78, "PBEsol": -0.7}, {"member": "Ir(111), with a quarter layer of O in fcc hollows (2×2)", "note": "1s of C in BuSH, bonded to 2 H and 2 C; counted from free BuSH's C bonded to 2 H and 2 C (the mean of 2 such atoms, at 290.67 eV in r²SCAN); its own record has a doubt; its sort is unchecked against measurements. With a hole in every cell the work function is under 2 eV, so the species probably draws too many electrons.", "r²SCAN": -0.58, "RPBE": -0.65, "PBEsol": -0.59}], "agreement": {"margin": 0.1, "all methods": {"on_each_member's_sign": {"agree": 3, "disagree": 0}, "on_each_pair's_order": {"agree": 2, "disagree": 0, "too_close_to_tell": 1}}, "RPBE against r²SCAN": {"on_each_member's_sign": {"agree": 3, "disagree": 0}, "on_each_pair's_order": {"agree": 2, "disagree": 0, "too_close_to_tell": 1}, "mean_difference": -0.09, "mean_absolute_difference_as_percent_of_the_mean_size": 13.6, "mean_absolute_difference_in_changes_between_members_as_percent_of_their_mean_size": null}, "PBEsol against r²SCAN": {"on_each_member's_sign": {"agree": 3, "disagree": 0}, "on_each_pair's_order": {"agree": 2, "disagree": 0, "too_close_to_tell": 1}, "mean_difference": -0.02, "mean_absolute_difference_as_percent_of_the_mean_size": 3.0, "mean_absolute_difference_in_changes_between_members_as_percent_of_their_mean_size": null}}}, {"quantity": "shift from free BuSH's C bonded to 3 H and C, in eV", "methods_and_checks": ["Plane-wave PAW DFT in VASP 6.6.1, as the difference of total energies with and without a core hole, corrected on a surface for the hole's periodic images. Each functional takes the same structure, which r²SCAN+rVV10 in our DFT code relaxed, mostly from a learned potential's proposal. Each element's binding energies are tied to one measured line, so the functionals' agreement on their size shows little, and it's their changes between members that test them. The runs have a frozen core, and on our test molecules r²SCAN's 2p shifts of Al, Si, P and S were on average 6 to 7% larger than all-electron PySCF's, by up to 0.6 eV, and some metals' were off by as large a share or more. A small shift whose initial- and final-state parts nearly cancel can be off by a larger one. A member with unlike atoms of an element gives the sort that its note names. Unless the quantity names an element, that atom can be of another element from one member to the next, as the one that binds comes first. Outside metals each face has its own zero, its vacuum level, so a change of binding energy between faces includes that of their potentials, and spectra wouldn't show it as it stands. Members can differ in their site and coverage, and their own records have the known errors."], "members": [{"member": "Mo(110), with half a layer of O in threefold hollows (2×1)", "note": "1s of C in BuSH, bonded to 3 H and C; counted from free BuSH's C bonded to 3 H and C; its own record has a doubt; its sort is unchecked against measurements. With a hole in every cell the work function is under 2 eV, so the species probably draws too many electrons.", "r²SCAN": -0.93, "RPBE": -1.03, "PBEsol": -0.97}, {"member": "Ru(0001), with a quarter layer of O in hcp hollows (2×2)", "note": "1s of C in BuSH, bonded to 3 H and C; counted from free BuSH's C bonded to 3 H and C; its sort is unchecked against measurements", "r²SCAN": -1.13, "RPBE": -1.26, "PBEsol": -1.18}, {"member": "Ir(111), with a quarter layer of O in fcc hollows (2×2)", "note": "1s of C in BuSH, bonded to 3 H and C; counted from free BuSH's C bonded to 3 H and C; its sort is unchecked against measurements", "r²SCAN": -0.83, "RPBE": -0.91, "PBEsol": -0.86}], "agreement": {"margin": 0.1, "all methods": {"on_each_member's_sign": {"agree": 3, "disagree": 0}, "on_each_pair's_order": {"agree": 2, "disagree": 0, "too_close_to_tell": 1}}, "RPBE against r²SCAN": {"on_each_member's_sign": {"agree": 3, "disagree": 0}, "on_each_pair's_order": {"agree": 2, "disagree": 0, "too_close_to_tell": 1}, "mean_difference": -0.103, "mean_absolute_difference_as_percent_of_the_mean_size": 10.7, "mean_absolute_difference_in_changes_between_members_as_percent_of_their_mean_size": 16.7}, "PBEsol against r²SCAN": {"on_each_member's_sign": {"agree": 3, "disagree": 0}, "on_each_pair's_order": {"agree": 2, "disagree": 0, "too_close_to_tell": 1}, "mean_difference": -0.04, "mean_absolute_difference_as_percent_of_the_mean_size": 4.2, "mean_absolute_difference_in_changes_between_members_as_percent_of_their_mean_size": 6.7}}}, {"quantity": "shift from the substrate's own line, of a surface atom that the species has changed, in eV", "methods_and_checks": ["Plane-wave PAW DFT in VASP 6.6.1, as the difference of total energies with and without a core hole, corrected on a surface for the hole's periodic images. Each functional takes the same structure, which r²SCAN+rVV10 in our DFT code relaxed, mostly from a learned potential's proposal. Each element's binding energies are tied to one measured line, so the functionals' agreement on their size shows little, and it's their changes between members that test them. The runs have a frozen core, and on our test molecules r²SCAN's 2p shifts of Al, Si, P and S were on average 6 to 7% larger than all-electron PySCF's, by up to 0.6 eV, and some metals' were off by as large a share or more. A small shift whose initial- and final-state parts nearly cancel can be off by a larger one. A member with unlike atoms of an element gives the sort that its note names. Unless the quantity names an element, that atom can be of another element from one member to the next, as the one that binds comes first. Outside metals each face has its own zero, its vacuum level, so a change of binding energy between faces includes that of their potentials, and spectra wouldn't show it as it stands. Members can differ in their site and coverage, and their own records have the known errors."], "members": [{"member": "Mo(110), with half a layer of O in threefold hollows (2×1)", "note": "3d5/2 of surface Mo bonded to O and 10 Mo, and to S of the species; its sort is unchecked against measurements", "r²SCAN": 0.19, "RPBE": 0.14, "PBEsol": 0.15}, {"member": "Ru(0001), with a quarter layer of O in hcp hollows (2×2)", "note": "3d5/2 of surface Ru bonded to 9 Ru, and to S of the species; its sort is unchecked against measurements", "r²SCAN": -0.35, "RPBE": -0.32, "PBEsol": -0.3}, {"member": "Ir(111), with a quarter layer of O in fcc hollows (2×2)", "note": "4f7/2 of surface Ir bonded to 9 Ir, and to S of the species; its sort is unchecked against measurements", "r²SCAN": -0.32, "RPBE": -0.31, "PBEsol": -0.31}], "agreement": {"margin": 0.1, "all methods": {"on_each_member's_sign": {"agree": 3, "disagree": 0}, "on_each_pair's_order": {"agree": 2, "disagree": 0, "too_close_to_tell": 1}}, "RPBE against r²SCAN": {"on_each_member's_sign": {"agree": 3, "disagree": 0}, "on_each_pair's_order": {"agree": 2, "disagree": 0, "too_close_to_tell": 1}, "mean_difference": -0.00333, "mean_absolute_difference_as_percent_of_the_mean_size": 10.5, "mean_absolute_difference_in_changes_between_members_as_percent_of_their_mean_size": 14.8}, "PBEsol against r²SCAN": {"on_each_member's_sign": {"agree": 3, "disagree": 0}, "on_each_pair's_order": {"agree": 2, "disagree": 0, "too_close_to_tell": 1}, "mean_difference": 0.00667, "mean_absolute_difference_as_percent_of_the_mean_size": 11.6, "mean_absolute_difference_in_changes_between_members_as_percent_of_their_mean_size": 16.7}}}]}